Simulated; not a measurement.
{"formula": "ZnNiFe4O8", "space_group": "R3m", "property": "lattice thermal conductivity", "of": {"temperature_K": 600}, "method": {"name": "the phonons' Boltzmann equation with three-phonon, four-phonon and isotope scattering but none by spins, and wave-like tunnelling between branches, on forces from r²SCAN+U", "program": "The DFT code, phono3py 4.13 and FourPhonon 1.3, with our own scripts for the force constants", "known_error": "In our test of r²SCAN near 300 K on 7 crystals with such strongly damped phonons, it was typically a factor of 1.4 from the measured value, and mostly too low. None of those was a metal or a magnet, or held hydrogen."}, "notes": ["The crystal is taken as perfectly ordered, and any mixing of its elements on one kind of site, as in a solid solution, would usually lower the conductivity, and greatly if their masses differ widely.", "The conductivity is a mean over directions, for the perfect lattice as it is at 0 K, whether or not that survives to this temperature.", "The force constants were fitted to the forces in 100 randomly displaced supercells, with Born charges found by perturbation theory with PBEsol+U, on the crystal as relaxed in that, with a U of 3.5 eV on Fe and 6.2 eV on Ni.", "The forces are those of the ferrimagnetic state that was calculated, at 0 K. Heat that the spins carry is left out, and so is their scattering of phonons. That scattering would lower the lattice's part, above all where the spins are disordered. In our test at 300 K, MnF₂, MnO and MnTe, and NiO and Fe₂O₃ with a U, came out at 0.7 to 1.4 times their measured conductivities, but Cr₂O₃ at 3.4 times.", "The strongest bonds set the cubic forces' share, which says little of a loosely held atom.", "The carriers' medians are weighted by the heat that each mode carries, and that of the free path needn't be the product of the other two. These medians follow whichever modes still carry the heat, so more scattering can raise them.", "Branches are counted from the lowest at each wavevector.", "The phonons' mesh has 729 wavevectors, and a listed mode's share of the heat is that of all its equivalent wavevectors together. The modes nearest Γ also stand for the longer waves that the mesh misses, so their shares, and those of the lowest frequencies, depend on the mesh.", "Tunnelling between branches is in the conductivity, and is left out of the shares of the heat and of the medians.", "An element's sites are numbered in the order in which the structure lists them.", "The heat capacity and the diffusivity too are the vibrations' alone.", "Wavevectors q are in the reciprocal axes of the conventional cell.", "The remaining notes are on the crystal's structure and ground state.", "In our tests on oxides, the gap in r²SCAN with a U missed measured ones by 0.5 eV on average, and was about as often too wide as too narrow.", "r²SCAN+U can choose the wrong magnetic order, or give one to a crystal that really has none.", "With a U, an order of the d orbitals can distort a crystal far more than it really does."], "caution": "Some of these results are doubtful; see the notes after them.", "structure": {"cell": {"a": 5.955, "c": 14.742}, "sites": [["Zn", "3a", 0, 0, 0], ["Ni", "3a", 0, 0, 0.2526], ["Fe", "3a", 0, 0, 0.6242], ["Fe", "9b", 0.167, 0.833, 0.4586], ["O", "3a", 0, 0, 0.3871], ["O", "3a", 0, 0, 0.8654], ["O", "9b", 0.1532, 0.8468, 0.7109], ["O", "9b", 0.1782, 0.8218, 0.2043]], "relaxed_in": "r²SCAN+U (U = 2.4 eV on Ni and 2.5 eV on Fe)", "starting_structure": "a calculated one from the Materials Project"}, "values": {"conductivity_W_per_m_K": 3.0, "conductivity_by_axis_W_per_m_K": {"a": 3.3, "b": 3.3, "c": 2.3}, "isotopically_pure_conductivity_W_per_m_K": 3.0, "conductivity_in_100_nm_grains_W_per_m_K": 2.5, "conductivity_by_axis_within_one_100_nm_grain_W_per_m_K": {"a": 2.7, "b": 2.7, "c": 2.1}, "frequency_below_which_heat_is_carried_in_100_nm_grains_cm-1": {"50%": 90, "90%": 291}, "percent_of_heat_by_the_lowest_three_branches_in_100_nm_grains": 63, "lattice_thermal_diffusivity_mm2_per_s": 0.84, "isochoric_heat_capacity_MJ_per_m3_K": 3.59, "heat_carriers": {"median_free_path_nm": 12, "median_speed_km_per_s": 3.5, "median_lifetime_ps": 2.7, "percent_of_heat_capacity_that_carries_half_the_heat": 0.52}, "frequency_below_which_heat_is_carried_cm-1": {"50%": 71, "90%": 274}, "percent_of_heat_by_frequency_cm-1": {"0 to 50": 17, "50 to 100": 47, "100 to 150": 11, "150 to 200": 4, "200 to 250": 9, "250 to 300": 5, "300 to 350": 1, "350 to 400": 3, "over 400": 3}, "percent_of_heat_by_branch": {"1": 13, "2": 24, "3": 33, "4": 1, "5": 2, "6": 2, "7 to 42": 25}, "modes_that_carry_the_most_heat": [{"branch": 3, "at": "q = (1/9, 0, 0)", "equivalent_wavevectors": 6, "frequency_cm-1": 54, "speed_km_per_s": 7.3, "lifetime_ps": 17, "percent_of_heat": 15.8}, {"branch": 2, "at": "q = (1/9, 0, 0)", "equivalent_wavevectors": 6, "frequency_cm-1": 27, "speed_km_per_s": 3.8, "lifetime_ps": 25, "percent_of_heat": 6.0}, {"branch": 3, "at": "q = (1/9, 1/9, 0)", "equivalent_wavevectors": 6, "frequency_cm-1": 90, "speed_km_per_s": 6.6, "lifetime_ps": 4.9, "percent_of_heat": 2.8}, {"branch": 3, "at": "q = (0, 0, 1/3)", "equivalent_wavevectors": 2, "frequency_cm-1": 53, "speed_km_per_s": 7.0, "lifetime_ps": 7.6, "percent_of_heat": 2.5}, {"branch": 3, "at": "q = (0, 1/9, 1/3)", "equivalent_wavevectors": 6, "frequency_cm-1": 66, "speed_km_per_s": 6.2, "lifetime_ps": 4.0, "percent_of_heat": 2.5}, {"branch": 3, "at": "q = (1/9, 1/9, 1/3)", "equivalent_wavevectors": 12, "frequency_cm-1": 97, "speed_km_per_s": 6.1, "lifetime_ps": 2.2, "percent_of_heat": 2.1}, {"branch": 2, "at": "q = (1/9, 0, 1/3)", "equivalent_wavevectors": 6, "frequency_cm-1": 40, "speed_km_per_s": 3.9, "lifetime_ps": 8.4, "percent_of_heat": 2.1}, {"branch": 3, "at": "q = (1/9, 0, 1/3)", "equivalent_wavevectors": 6, "frequency_cm-1": 70, "speed_km_per_s": 6.4, "lifetime_ps": 3.1, "percent_of_heat": 2.0}], "heat_capacity_weighted_anharmonic_linewidth_percent_of_frequency": 6.2, "cubic_forces_at_classical_thermal_displacements_percent_of_harmonic": 25, "four_phonon_percent_of_heat_carrying_phonons_scattering": 11, "tunnelling_percent_of_conductivity": 24}, "ground_state": {"method": "r²SCAN+U", "program": "dft", "energy_above_hull_meV_per_atom": 61, "magnetic_order": "ferrimagnetic"}, "notes_on_the_results": {"notes": ["Those differ slightly, which adds to the error of any difference between the runs, and can by itself fail a check.", "The conductivity would be 12% higher without four-phonon scattering, and 1% lower in the relaxation-time approximation.", "Our own correction for the longest sound waves, which phono3py's mesh samples poorly, gives 11% of the conductivity.", "The grains' walls are taken to scatter every phonon. The conductivity in grains includes 0.73 W/(m K) of tunnelling, which was calculated again with the walls' scattering added to the modes' widths. The values by axis within one grain include tunnelling.", "Tunnelling isn't calculated again for the mean values without four-phonon scattering and with one isotope of each element, but is held at 0.73 W/(m K).", "By the fitted force constants, the lowest optical mode at Γ is 123 cm⁻¹, moving the atoms mostly perpendicular to c, with 92% of its kinetic energy on Fe (92% on Fe2); and the lowest mode of the waves that double the cell, at q = (0, 0, 3/2), is 59 cm⁻¹, moving the atoms mostly perpendicular to c, with 52% of its kinetic energy on Fe (51% on Fe2), 27% on O (10% on O4) and 18% on Ni. A mode can be low because its atoms are heavy, so these shares needn't show which atom is held most loosely.", "At 600 K its phonons are strongly damped. Heat then also shifts their frequencies, which is left out, and can change the value by a third or more.", "A separate calculation of its harmonic spectrum, by frozen waves, found no imaginary mode at its own wavevectors.", "The remaining notes are on the crystal's structure and ground state.", "The crystal's structure is within 0.1 Å of space group F-43m.", "The crystal's relaxation began in space group F-43m with 14 atoms in the primitive cell, and didn't keep that symmetry.", "Another structure of this formula, one from the Materials Project in space group R3m, lies 54 meV per atom below the crystal.", "In rougher runs, whose k-points may differ, another magnetic order lies only 1.6 meV per Ni or Fe atom above the one that is given, and has a gap in r²SCAN+U that is about 0.4 eV wider."]}, "run_times": {"this_property": ["Drawing of randomly displaced supercells: 2 s on 4 vCPUs (AMD EPYC).", "r²SCAN+U single point, 103 runs (spin-polarised): from 21 s (42 atoms, 12 k-points) to 7.5 min (70 atoms, 12 k-points) on 16 vCPUs, summing to 3.8 h.", "r²SCAN+U single point, with its SCF unconverged (70 atoms, 12 k-points, spin-polarised): 19 min on 16 vCPUs (Intel Xeon).", "r²SCAN+U single point (70 atoms, 12 k-points, spin-polarised): 25 min on 32 vCPUs (AMD EPYC).", "PBEsol+U single point, 5 runs (14 atoms, spin-polarised): from 5 s (50 k-points, light settings) to 35 s (400 k-points) on 4 vCPUs, summing to 69 s.", "PBEsol+U search for the lowest filling of the orbitals, 2 runs (14 atoms, 16 k-points, spin-polarised, light settings): 3 to 60 s each on 4 vCPUs.", "PBEsol+U relaxation, 2 runs (14 atoms, spin-polarised): 13 s (320 k-points, 2 steps) and 14 s (5×5×5 k-mesh, 6 steps) on 16 vCPUs (Intel Xeon).", "PBEsol+U single point with band energies (14 atoms, 320 k-points, bands at 102 k-points, spin-polarised): 14 s on 16 vCPUs (AMD EPYC).", "PBEsol+U single point with band energies (14 atoms, 320 k-points, bands at 3 k-points, spin-polarised): 17 s on 4 vCPUs (AMD EPYC).", "PBEsol+U DFPT permittivity and Born charges with their ground state (14 atoms, 100 k-points, 144-point k-mesh for the field's response in a reduced basis, spin-polarised): 2.8 min on 16 vCPUs (Intel Xeon).", "phono3py and FourPhonon, phonon Boltzmann transport with three-phonon scattering and randomly sampled four-phonon processes, after a fit of force constants to given forces (14 atoms, 729 three-phonon q-points): 4.5 min on 16 vCPUs (Intel Xeon).", "Together these used 81 vCPU-hours."]}}